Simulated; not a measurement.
{"formula": "NaPO3NH3", "space_group": "P6_3", "property": "point defect", "of": {"defect": "interstitial O"}, "method": {"name": "r²SCAN supercell at one k-point, searched from several starting structures in PBEsol, corrected for its size, and set against HSE06's band edges", "program": "VASP 6.6.1, with our DFT code for the band edges and the permittivity, and pydefect 0.10.1 for the correction"}, "notes": ["Charges from +2 to −2 were calculated, in a supercell of 108 atoms whose images lie 9.9 Å apart. There, at one mean-value k-point, away from Γ, VASP relaxed 17 defect structures with PBEsol, and then, with r²SCAN, the best at each charge that the defect held. A relaxation stops, often at its first step in the second functional, once it is predicted to gain under 4 meV more in the first or 8 meV in the second, and that gain is counted. One that runs out of steps may have up to 50 meV left. The size correction (after Kumagai and Oba) uses a static permittivity of 4.4 to 5.6 by axis.", "Each charge's spin was chosen at a k-point that splits degenerate levels, and in PBEsol unless another came close there, so a higher one may be the true one. Only its likeliest places were calculated, so a lower one may have been missed. Only the nearest neighbours are listed, so longer bonds may be left out.", "The remaining notes are on the crystal's structure and ground state.", "The gap in r²SCAN is typically 20 to 30% too narrow, by our tests."], "caution": "Some of these results are doubtful; see the notes after them.", "structure": {"cell": {"a": 5.743, "c": 5.995}, "sites": [["Na", "2a", 0, 0, 0], ["P", "2b", "1/3", "2/3", 0.1901], ["O", "6c", 0.1495, 0.3739, 0.2485], ["N", "2b", "1/3", "2/3", 0.8923], ["H", "6c", 0.1549, 0.6473, 0.8314]], "relaxed_in": "r²SCAN", "starting_structure": "a calculated one from the Materials Project"}, "values": {"stable_charges": null, "transition_levels": null, "formation_energy_with_fermi_level_at_valence_band_top_eV": null, "formation_energy_with_fermi_level_in_mid_gap_eV": null}, "ground_state": {"method": "r²SCAN", "program": "our DFT code", "energy_above_hull_meV_per_atom": 0, "magnetic_order": "none"}, "notes_on_the_results": {"notes": ["The band edges are HSE06's, by our DFT code, 7.1 eV apart. Aligned by the mean electrostatic potential, HSE06's valence-band top lies 0.81 eV below r²SCAN's, and its conduction-band bottom 0.35 eV above r²SCAN's, whose gap is 5.90 eV with the supercell's settings. Unless it is said below, a deep level stays put while those edges move, so its depth changes by that edge's shift.", "The defect's levels aren't settled, since at a charge of +2 and −1 a run didn't finish or didn't settle.", "The study goes on without counting those runs of the defect, so none of the numbers below is settled. That leaves no calculated state at a charge of +2, though one there may be stable. It may lie far lower, so any formation energy below may be far too high, and any charge beyond those that were calculated is a guess. As the Fermi level rises through the gap, the defect's charge goes from +1 to 0, then −2. (+1/0) lies 1.02 eV above the valence-band top and 6.05 eV below the conduction-band bottom. (0/−2) lies 3.09 eV above the valence-band top and 3.97 eV below the conduction-band bottom. It takes more than one electron at once, but there the charge −1 lies 0.06 eV higher, so near that a negative U isn't shown.", "At a charge of −2, it has 1 P at 1.50 Å. At a charge of 0, it has 1 O at 1.47 Å and 1 P at 1.59 Å, and one O atom has moved 0.8 Å away from it. At a charge of +1, with one unpaired electron and 87% of the atoms' spin on two O, it has 1 O at 1.34 Å.", "Formation energy, not settled: 4.44 eV with the Fermi level in mid-gap (4.30 eV at the valence-band top and −2.62 eV at the conduction-band bottom), with a chemical potential, counted from the element at 0 K, of −3.00 eV for O, in equilibrium with N₂ gas at 1000 K and 1 bar, solid Na₅P₃O₁₀ from the Materials Project, solid NaPO₃ from the Materials Project and solid (NH₄)₄P₂O₇ from the Materials Project. By these energies the crystal can't form from H₂, N₂ and O₂ at 1000 K and 1 bar (−0.71 eV for H, −1.03 eV for N and −1.10 eV for O), so the growth that needs the least of those gases is taken, whether or not it is the best. Under the conditions that favour it least, it costs 0.32 eV more. Where the energy is below zero, the defect would form until it had moved the Fermi level.", "At a charge of 0 the defect can capture an electron from the conduction-band bottom, which frees 3.91 eV. Its luminescence isn't settled, since the run at a charge of −1 with the atoms held didn't finish. This capture is at the level (0/−1), 3.15 eV above the valence-band top and 3.91 eV below the conduction-band bottom. That isn't among the levels above, since the state at a charge of −1 misses being stable by 0.06 eV where it comes nearest. In that state, with one unpaired electron and 72% of the atoms' spin on one O, it has 1 H at 1.00 Å.", "At a charge of −1 at least one starting structure didn't settle, or rearranged the whole cell, and is left out."], "on_the_method": {"known_error": "This sort of defect wasn't checked systematically, but donors' levels deeper than 0.1 eV were 0.4 eV from measured ones on average, and anion vacancies' 0.6 eV; formation energies were 0.5 eV off for Schottky and Frenkel pairs, nearly all in halides, and a like calculation of neutral oxygen vacancies was 0.8 eV off."}}, "run_times": {"this_property": ["Our DFT code, r²SCAN single point (18 atoms, 4×4×4 k-mesh): 7 s on 4 vCPUs (AMD EPYC).", "Our DFT code, HSE06 single point (18 atoms, 4×4×4 k-mesh): 22 s on 16 vCPUs (AMD EPYC).", "Our DFT code, r²SCAN single point with band energies (18 atoms, 5×5×5 k-mesh, bands at 4 k-points): 12 s on 4 vCPUs (AMD EPYC).", "Our DFT code, r²SCAN DFPT Γ-point phonons, permittivity and Born charges with their ground state (18 atoms, 4×4×4 k-mesh, further k-points of its own for the field's response): 21 s on 16 vCPUs (AMD EPYC).", "pydefect, finite-size charge corrections, 14 runs: 2 to 4 s each on 4 vCPUs, summing to 32 s.", "Its runs, timed or not, include those on the perfect crystal, and any on an element, but not those behind its hull of competing phases."]}}